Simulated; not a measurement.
{"formula": "CaGaN", "space_group": "P4/nmm", "property": "vacancy", "of": {"defect": "N vacancy", "charge": 0}, "method": {"name": "r²SCAN supercell, relaxed in a fixed cell", "program": "dft", "known_error": "In 25 pure metals the vacancy's energy was 0.3 eV from the measured one on average and up to 1.1 eV off; no alloy or metallic compound was checked, and of magnetic compounds only two oxides, whose O vacancies were 0.3 and 0.9 eV too high."}, "notes": ["It is in a supercell of 48 atoms that repeats every 10.1 Å.", "Its cell was run without spin, so no moment was looked for.", "In the compound the chemical potential of N is at most its element's, and wherever it is lower, the vacancy costs less by as much."], "structure": {"origin_choice": 2, "cell": {"a": 3.562, "c": 7.503}, "sites": [["Ca", "2c", 0.25, 0.25, 0.1488], ["Ga", "2c", 0.25, 0.25, 0.5822], ["N", "2c", 0.25, 0.25, 0.8276]], "relaxed_in": "r²SCAN", "starting_structure": "a measured one from the Crystallography Open Database"}, "values": {"formation_energy_with_its_atom_put_in_its_element_eV": 1.42, "the_same_with_no_atom_moved_eV": 1.89, "element_as": "N₂ molecules", "change_of_net_moment_muB": null}, "ground_state": {"method": "r²SCAN", "program": "dft", "energy_above_hull_meV_per_atom": 0, "magnetic_order": "none"}, "notes_on_the_results": {"notes": ["Relaxing moves the nearest atom, Ga, by 0.11 Å inwards.", "A learned potential (PET-OMat) gave DFT its first guess, and found no other low minimum by pushing the atoms around this vacancy."]}, "run_times": {"this_property": ["The learned potential PET-OMat, relaxations of a supercell with a vacancy (47 atoms, 1 defect position): 27 s on 16 vCPUs (AMD EPYC).", "r²SCAN relaxation in a fixed cell, 2 runs (3×3×3 k-mesh): 19 s (48 atoms, 4 steps) and 22 s (47 atoms, 5 steps) on 16 vCPUs (AMD EPYC).", "r²SCAN single point, 3 runs: from 5 s (6 atoms, 216 k-points) to 47 s (47 atoms, 3×3×3 k-mesh) on 4 vCPUs (AMD EPYC), summing to 64 s.", "r²SCAN single point (47 atoms, 200 k-points): 53 s on 16 vCPUs (AMD EPYC).", "Together these used 37 vCPU-minutes.", "Its runs, timed or not, include those on the perfect crystal, but not any shared ones behind its element's energy."]}}